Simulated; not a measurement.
{"formula": "Bi7Ta3O18", "space_group": "P1", "property": "point defect", "of": {"defect": "Tb on Bi's site", "site": ["Bi", "1a", 0.0025, 0.4811, 0.9764]}, "method": {"name": "r²SCAN supercell at one k-point, searched from several starting structures in PBEsol, corrected for its size, and set against HSE06's band edges, with the 4f electrons of Tb held in the core, as many as Tb³⁺ has", "program": "VASP 6.6.1, with our DFT code for the band edges and the permittivity, and pydefect 0.10.1 for the correction", "known_error": "This sort of defect wasn't checked systematically, but donors' levels deeper than 0.1 eV were 0.4 eV from measured ones on average, and anion vacancies' 0.6 eV; any level at which the 4f shell of Tb gains or loses an electron is missing, and so is any charge that needs one; formation energies were 0.5 eV off for Schottky and Frenkel pairs, nearly all in halides, and a like calculation of neutral oxygen vacancies was 0.8 eV off."}, "notes": ["Charges from +2 to −2 were calculated, in a supercell of 112 atoms whose images lie 10.1 Å apart. There, at one mean-value k-point, away from Γ, VASP relaxed 17 defect structures with PBEsol, and then, with r²SCAN, the best at each charge that the defect held. A relaxation stops, often at its first step in the second functional, once it is predicted to gain under 4 meV more in the first or 8 meV in the second, and that gain is counted. One that runs out of steps may have up to 50 meV left. The size correction (after Kumagai and Oba) uses a static permittivity of 36 to 100 by axis. Of three sites it is on the one that is lowest at a charge of 0, by 0.01 and 0.81 eV in PBEsol. Its other charges were started only there, and on another site its levels may differ. Of the 14 sites that Bi has, only three were calculated.", "The band edges are HSE06's, by our DFT code, 3.7 eV apart. Aligned by the mean electrostatic potential, HSE06's valence-band top lies 0.47 eV below r²SCAN's, and its conduction-band bottom 0.21 eV above r²SCAN's, whose gap is 2.98 eV with the supercell's settings. These values leave out spin–orbit coupling, which narrows the ground state's gap by 0.33 eV. Unless it is said below, a deep level stays put while those edges move, so its depth changes by that edge's shift.", "The 4f electrons of Tb are held in the core, so any band edge, level or trapping that they would bring is left out.", "An electron that might trap itself beside it wasn't sought. This Tb has no valence electron left to give once the defect's charge is 0, so at +2 the further holes are on the host's atoms, some of which may have formed a new bond. Only the nearest neighbours are listed, so longer bonds may be left out.", "The remaining notes are on the crystal's structure and ground state.", "With spin–orbit coupling a gap in r²SCAN is usually too narrow, so it needn't be nearer the real one than the gap without."], "caution": "Some of these results are doubtful; see the notes after them.", "structure": {"cell": {"a": 6.655, "b": 7.613, "c": 16.687, "alpha": 103.15, "beta": 94.23, "gamma": 90.06}, "sites": [["Bi", "1a", 0, 0, 0], ["Bi", "1a", 0.0025, 0.4811, 0.9764], ["Bi", "1a", 0.132, 0.0336, 0.5845], ["Bi", "1a", 0.1297, 0.5413, 0.6197], ["Bi", "1a", 0.2998, 0.9045, 0.7992], ["Bi", "1a", 0.3573, 0.3889, 0.7959], ["Bi", "1a", 0.4681, 0.7556, 0.016], ["Bi", "1a", 0.4751, 0.2534, 0.0173], ["Bi", "1a", 0.6162, 0.8046, 0.616], ["Bi", "1a", 0.6292, 0.2927, 0.5884], ["Bi", "1a", 0.669, 0.0984, 0.2009], ["Bi", "1a", 0.7206, 0.5939, 0.1897], ["Bi", "1a", 0.9013, 0.7033, 0.4116], ["Bi", "1a", 0.9587, 0.2159, 0.4048], ["Ta", "1a", 0.1915, 0.8427, 0.188], ["Ta", "1a", 0.1952, 0.341, 0.1902], ["Ta", "1a", 0.418, 0.4611, 0.4167], ["Ta", "1a", 0.4237, 0.9566, 0.4119], ["Ta", "1a", 0.828, 0.6462, 0.7936], ["Ta", "1a", 0.8334, 0.1417, 0.7908], ["O", "1a", 0.1228, 0.579, 0.7598], ["O", "1a", 0.1276, 0.1781, 0.7781], ["O", "1a", 0.1179, 0.505, 0.434], ["O", "1a", 0.1239, 0.9272, 0.4443], ["O", "1a", 0.1348, 0.5978, 0.2007], ["O", "1a", 0.1625, 0.3143, 0.0606], ["O", "1a", 0.1655, 0.739, 0.0616], ["O", "1a", 0.2421, 0.0777, 0.1605], ["O", "1a", 0.2882, 0.8222, 0.6656], ["O", "1a", 0.303, 0.9275, 0.2993], ["O", "1a", 0.3086, 0.9812, 0.9652], ["O", "1a", 0.3179, 0.3677, 0.2978], ["O", "1a", 0.316, 0.4717, 0.9347], ["O", "1a", 0.333, 0.3243, 0.6473], ["O", "1a", 0.3575, 0.2192, 0.4375], ["O", "1a", 0.4568, 0.9779, 0.5372], ["O", "1a", 0.4601, 0.563, 0.5369], ["O", "1a", 0.4711, 0.6983, 0.3952], ["O", "1a", 0.4912, 0.3664, 0.156], ["O", "1a", 0.4913, 0.7872, 0.1577], ["O", "1a", 0.5472, 0.1005, 0.8026], ["O", "1a", 0.553, 0.7032, 0.8035], ["O", "1a", 0.6449, 0.0378, 0.0725], ["O", "1a", 0.6947, 0.0068, 0.4012], ["O", "1a", 0.6992, 0.4034, 0.4058], ["O", "1a", 0.7378, 0.5294, 0.0644], ["O", "1a", 0.7766, 0.5397, 0.6687], ["O", "1a", 0.7744, 0.1382, 0.6723], ["O", "1a", 0.798, 0.41, 0.8208], ["O", "1a", 0.8812, 0.7813, 0.5385], ["O", "1a", 0.8872, 0.8817, 0.764], ["O", "1a", 0.9038, 0.1604, 0.912], ["O", "1a", 0.9113, 0.8939, 0.197], ["O", "1a", 0.9153, 0.2987, 0.2016], ["O", "1a", 0.9311, 0.7474, 0.9066], ["O", "1a", 0.9693, 0.2572, 0.533]], "relaxed_in": "r²SCAN", "starting_structure": "a measured one from the Crystallography Open Database"}, "values": {"stable_charges": null, "transition_levels": null, "formation_energy_with_fermi_level_at_valence_band_top_eV": null, "formation_energy_with_fermi_level_in_mid_gap_eV": null}, "ground_state": {"method": "r²SCAN", "program": "our DFT code", "energy_above_hull_meV_per_atom": 3, "magnetic_order": "none"}, "notes_on_the_results": {"notes": ["The defect's levels aren't settled, since the search for a trapped hole found only one that has at most a quarter of its orbital on any one atom, and whose depth this method can't give. Such a carrier can still be a small polaron that one atom shares with its neighbours. By r²SCAN or r²SCAN+rVV10, with the self-interaction taken out, most that we examined had over two thirds of their orbital on seven atoms.", "What follows is what came out all the same, and none of it is settled. As the Fermi level rises through the gap, the defect's charge goes from +2 to 0, then −2. (+2/0) isn't settled: at a charge of +1, its electron might trap itself in so polar a crystal, and no distortion that would trap it was calculated. Whatever that state's energy, the charges +2 and 0 cross 0.88 eV above the valence-band top and 2.78 eV below the conduction-band bottom. The charge of 0 may not be stable at all, since the state at a charge of +1 may lie lower. (0/−2) lies 3.18 eV above the valence-band top and 0.48 eV below the conduction-band bottom. It takes more than one electron at once (negative U), and there the charge −1 lies 0.20 eV higher.", "At a charge of 0, it has 7 O at 2.24 to 2.48 Å, where Bi had 6 O at 2.24 to 2.59 Å. At a charge of +2, it has 7 O at 2.23 to 2.50 Å, where Bi had 6 O at 2.24 to 2.59 Å. At a charge of −2, it has 7 O at 2.20 to 2.49 Å, where Bi had 6 O at 2.24 to 2.59 Å, and one O atom has moved 0.7 Å off its site.", "Formation energy, not settled: 0.14 eV with the Fermi level in mid-gap (−1.62 eV at the valence-band top and −0.83 eV at the conduction-band bottom), under the conditions of growth that favour the defect most, with chemical potentials, counted from the elements at 0 K, of −8.45 eV for Tb and −1.59 eV for Bi, in equilibrium with solid Bi₃TaO₇ (structure by analogy) and solid TbTaO₄ from the Materials Project. Where the energy is below zero, the defect would form until it had moved the Fermi level. These energies put the crystal 3 meV per atom above its competing phases of other formulas, which is within the functional's error, so it is taken as level with them, which narrows the chemical potentials' range or fixes them.", "At a charge of −2 the defect can capture a hole from the valence-band top, which frees 2.98 eV. Its luminescence isn't settled, since its levels aren't, so these numbers are only for information. The atoms then move, by 5.5 amu^½ Å in mass-weighted distance, and give 0.97 eV to phonons, so the emission peaks at 2.01 eV. Of that relaxation, 0.14 eV is the correction for the cell's size, mostly for the ions' polarisation beyond it. The motion and its forces are only those within the cell. By the forces that set off that motion, the phonons' mean energy is 37 meV, and so the Huang–Rhys factor is 26. That makes the band 0.45 eV wide at half its height in the cold, and 0.57 eV at 300 K. The two states' parabolas cross 1.0 eV up, which is the classical barrier to capture without light. Any error in HSE06's gap passes into these energies. This capture is at the level (−1/−2), 2.98 eV above the valence-band top and 0.68 eV below the conduction-band bottom. That isn't among the levels above, since the state at a charge of −1 misses being stable by 0.20 eV where it comes nearest. In that state, with one unpaired electron and 58% of the atoms' spin on one Bi, it has 7 O at 2.24 to 2.48 Å, where Bi had 6 O at 2.24 to 2.59 Å.", "These further numbers aren't settled. A state at a charge of +1 isn't counted, since a carrier might trap itself more deeply. If it is counted, then by r²SCAN's own states, at +2, +1, 0, −1 and −2, the metastable (+2/+1) lies 1.55 eV above the valence-band top. A carrier in a wide orbital is counted from its band edge there, and moves with it from r²SCAN to HSE06. The energy of a hole in a wide orbital depends on the cell. At its one k-point, the perfect crystal's highest filled level lies 0.00 eV below the valence-band top. At a charge of +1 the search for a trapped hole found one that is bound by 0.59 eV, but only 24% of it lies on its leading atom. The distortion that traps the hole costs 0.78 eV, so that its light would peak at 2.29 eV.", "The remaining notes are on the crystal's structure and ground state.", "The ground state's band edges weren't searched for again with spin–orbit coupling, so its gap with that may be too wide.", "Without spin–orbit coupling, a wide gap in r²SCAN of an oxide of Bi is typically within about 10% of the measured edge of absorption."]}, "run_times": {"this_property": ["Our DFT code, r²SCAN single point (56 atoms, 12 k-points): 28 s on 16 vCPUs (AMD EPYC).", "Our DFT code, HSE06 single point with band energies (56 atoms, 9 k-points, bands at 3 k-points): 6.4 min on 32 vCPUs (AMD EPYC).", "Our DFT code, r²SCAN single point with band energies (56 atoms, 32 k-points, bands at 4 k-points): 45 s on 16 vCPUs (AMD EPYC).", "Our DFT code, r²SCAN DFPT Γ-point phonons, permittivity and Born charges with their ground state (56 atoms, 12 k-points, further k-points of its own for the field's response): 12 min on 16 vCPUs (AMD EPYC).", "pydefect, finite-size charge corrections, 27 runs: 2 to 11 s each on 4 vCPUs (AMD EPYC), summing to 1.9 min.", "Its runs, timed or not, include those on the perfect crystal, and any on an element, but not those behind its hull of competing phases."]}}